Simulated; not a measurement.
{"formula": "Y8Ge3AsTe4", "space_group": "R-3m", "property": "relaxed structure and formation energy", "method": {"name": "r²SCAN+rVV10", "program": "dft"}, "notes": ["A learned potential took the relaxation's first steps, and DFT finished it. No distortion of lower symmetry was looked for, except any that an order of spins or orbitals brings, so the crystal may be unstable against one.", "The values with spin–orbit coupling rest on a further run, with no atom moved. All the others leave it out.", "The hull is built from a list of measured and predicted phases of these elements, in the same method. Most of those were relaxed by a learned potential and then loosely by DFT, which in a few left the potential's cell as it was.", "In our tests the cohesive energies of 22 transition metals missed by 0.4 eV per atom on average, and a compound carries its elements' errors in proportion.", "The states at the Fermi level are averaged over about 0.1 eV.", "A label such as Y1 counts that element's sites, in the structure's order.", "Our list of phases has no other structure of this formula, so none was compared."], "structure": {"cell": {"a": 8.446, "c": 21.154}, "sites": [["Y", "6c", 0, 0, 0.24], ["Y", "18h", 0.1651, 0.8349, 0.0937], ["Ge", "9d", 0.5, 0, 0.5], ["As", "3b", 0, 0, 0.5], ["Te", "3a", 0, 0, 0], ["Te", "9e", 0.5, 0, 0]], "relaxed_in": "r²SCAN+rVV10", "before_relaxation": {"source": "a calculated one from the Alexandria database", "space_group": "R-3m", "cell": {"a": 8.482, "c": 21.283}, "sites": [["Y", "6c", 0, 0, 0.2403], ["Y", "18h", 0.1653, 0.8347, 0.0936], ["Ge", "9d", 0.5, 0, 0.5], ["As", "3b", 0, 0, 0.5], ["Te", "3a", 0, 0, 0], ["Te", "9e", 0.5, 0, 0]]}}, "values": {"formation_energy_eV_per_atom": -1.535, "energy_above_hull_meV_per_atom": 0, "cohesive_energy_eV_per_atom": 5.29, "band_gap_eV": 0.0, "states_at_fermi_level_per_eV_per_atom": 0.17, "unenhanced_sommerfeld_coefficient_mJ_per_K2_per_mol_of_atoms": 0.39, "density_g_per_cm3": 5.77, "volume_Å3_per_atom": 27.22, "magnetic_order": "none", "formation_energy_with_spin_orbit_eV_per_atom": -1.531, "band_gap_with_spin_orbit_eV": 0.0, "states_at_fermi_level_with_spin_orbit_per_eV_per_atom": 0.17, "dimensions_of_bonding": 3, "is_polar": false, "nearest_neighbours_Å": {"Y–Ge": 2.88, "Y–As": 2.9, "Y–Te": 3.12}, "neighbours": {"Y1": "3 Ge at 2.89 Å and 3 Te at 3.14 Å", "Y2": "2 Ge at 2.88 Å, 1 As at 2.90 Å and 3 Te (1 at 3.12 and 2 at 3.15 Å)", "Ge": "6 Y (4 at 2.88 and 2 at 2.89 Å) [octahedron, angles 86 to 94°]", "As": "6 Y at 2.90 Å [AsY₆ octahedron, angles 86 to 94°]", "Te1": "6 Y at 3.12 Å [TeY₆ octahedron, angles 84 to 96°]", "Te2": "6 Y (2 at 3.14 and 4 at 3.15 Å) [TeY₆ octahedron, angles 84 to 96°]"}, "shortest_distances_of_other_pairs_Å": {"Y–Y": 3.93}, "lowest_mixture_of_other_formulas": [{"formula": "Y6Ge2AsTe3", "space_group": "C2/m", "share_of_atoms": 0.75, "formation_energy_eV_per_atom": -1.564, "structure_is_from": "Alexandria"}, {"formula": "Y2GeTe", "space_group": "R-3m", "share_of_atoms": 0.25, "formation_energy_eV_per_atom": -1.43, "structure_is_from": "Alexandria"}], "energy_above_that_mixture_meV_per_atom": -4}, "notes_on_the_results": {"notes": ["Through its 3 Te, Y1 shares edges with 3 Y, and corners with 9 Y (Y–Te–Y 84 to 180°). Through its 1 As and 3 Te, Y2 shares edges with 5 Y, and corners with 10 Y (Y–As/Te–Y 84 to 180°). That count leaves out Ge.", "The formation energy is relative to hcp Y (ferromagnetic in r²SCAN+rVV10, unlike the real metal; the moments lower that metal by about 40 meV per Y atom), diamond Ge, grey As and trigonal Te.", "The relaxed crystal is itself among the listed phases, one from Alexandria.", "No lower state came from starting with parallel spins."], "on_the_method": {"known_error": "On compounds with a large volume per atom in our tests, it missed measured formation enthalpies by 0.06 eV per atom and volumes by 1.7% on average. Its competing phases and elements may have used any of our builds. Put on one zero, their energies agreed within 0.13 meV per atom in nine of ten, but about one magnetic run in fifty ended in another state."}}, "run_times": {"relaxation_and_ground_state": ["The learned potential PET-MAD, first guess at the structure, which DFT may not use (16 atoms): 10 s on 4 vCPUs (Intel Xeon).", "r²SCAN+rVV10 single point, 2 runs (16 atoms): 13 s (108 k-points, light settings) and 20 s (3×3×3 k-mesh, spin-polarised) on 4 vCPUs (AMD EPYC).", "r²SCAN+rVV10 single point, 3 runs (16 atoms): from 9 s (108 k-points, spin-polarised, light settings) to 19 s (8×8×8 k-mesh) on 16 vCPUs (AMD EPYC), summing to 39 s.", "r²SCAN+rVV10 relaxation (16 atoms, 108 k-points, 5 steps): 11 s on 16 vCPUs (AMD EPYC).", "r²SCAN+rVV10 single point with band energies (16 atoms, 5×5×5 k-mesh, bands at 65 k-points): 14 s on 16 vCPUs (AMD EPYC).", "r²SCAN+rVV10 single point with density of states (16 atoms, 50 k-points, 400-point k-mesh for the density of states): 11 s on 16 vCPUs (AMD EPYC).", "r²SCAN+rVV10+SOC single point with density of states (16 atoms, 50 k-points, 400-point k-mesh for the density of states): 34 s on 16 vCPUs (AMD EPYC).", "Together these used 32 vCPU-minutes."]}}